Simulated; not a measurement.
{"formula": "K2TlGdI6", "space_group": "C2", "property": "orbital make-up of the electronic states", "method": {"name": "r²SCAN+rVV10, with Löwdin's projections of the states", "program": "our DFT code", "known_error": "In our tests on 61 crystals, our DFT code and VASP agreed within 0.05 eV on a centre and 1 point on a share nine times in ten, but another choice of orbitals often changes a share by 10 to 60% of itself, and typically moves a centre by 0.1 eV, or by 0.3 for an early metal's d and 0.7 for a metal's p."}, "notes": ["Our DFT code projects the states on free atoms' orbitals, made orthogonal by Löwdin's method, and our own script averages over energy, so counts and shares are approximate.", "A shell's centre is the mean energy of the middle 80% of its filled states, over all its element's atoms, and its marks are the means around their 10% and 90% points. Its count includes its share of the bonds, so a formally empty shell has one too.", "r²SCAN puts Gd's filled 4f states about 3 eV too high, and its empty ones too low.", "Energies are from the valence-band top, and states are counted down to −12 eV, or −17 for K 3p, Tl 6s, Tl 6p, Gd 5d and I 5p. A shell may have gaps between its marks, so its centre is a mean and needn't be a level. Weight in a distant band can pull a mark far out, and the centre too.", "The shares of the highest filled and the lowest empty state are means over any states that are degenerate with them. Those within 0.3 eV can differ, since a flatter band nearby can outweigh that state.", "The rest of the states lies in shells that aren't named, such as most elements' outer s, or in no orbital, as between the atoms. Most metals' empty p shells aren't projected on, so their neighbours' counts and shares take in part of that weight.", "The d shell of Gd is wide enough to take in part of the neighbours' states, so its weight in the filled states can be too high.", "These states are calculated without spin–orbit coupling, which would split Gd 4f, I 5p and Tl 6p.", "The remaining notes are on the crystal's structure and ground state.", "Without spin–orbit coupling, the gap in r²SCAN+rVV10 of a halide of Tl or Pb is typically about 10% too narrow.", "With spin–orbit coupling a gap in r²SCAN+rVV10 is usually too narrow, so it needn't be nearer the real one than the gap without.", "r²SCAN+rVV10 can choose the wrong magnetic order, or give one to a crystal that really has none."], "caution": "The crystal's structure or ground state is in some doubt; see the notes after the results.", "structure": {"cell": {"a": 8.471, "b": 14.512, "c": 8.024, "beta": 111.75}, "sites": [["K", "2a", 0, 0, 0], ["K", "2a", 0, 0.3334, 0], ["Tl", "2b", 0, 0.8435, 0.5], ["Gd", "2a", 0, 0.665, 0], ["I", "4c", 0.2112, 0.6651, 0.7604], ["I", "4c", 0.2363, 0.813, 0.2398], ["I", "4c", 0.2326, 0.5185, 0.2441]], "relaxed_in": "r²SCAN+rVV10", "starting_structure": "a calculated one, made by putting other elements into a structure from the Materials Project or the Crystallography Open Database and relaxing it with the learned potential PET-OMat"}, "values": {"filled_shells": {"K 3p": {"electrons_per_atom": 6.0, "centre_eV": -12.7, "lower_mark_eV": -12.8, "upper_mark_eV": -12.6}, "Tl 6s": {"electrons_per_atom": 2.0, "centre_eV": -3.62, "lower_mark_eV": -4.5, "upper_mark_eV": -0.1}, "Tl 6p": {"electrons_per_atom": 1.0, "centre_eV": null, "lower_mark_eV": null, "upper_mark_eV": -0.9}, "Gd 5d": {"electrons_per_atom": 1.8, "centre_eV": null, "lower_mark_eV": null, "upper_mark_eV": -1.0}, "Gd 4f": {"electrons_per_atom": 7.1, "centre_eV": -4.54, "lower_mark_eV": -4.6, "upper_mark_eV": -4.5}, "I 5p": {"electrons_per_atom": 5.4, "centre_eV": -1.14, "lower_mark_eV": -2.1, "upper_mark_eV": -0.4}}, "shares_within_0.3_eV_of_the_valence_band_top_percent": {"I 5p": 77, "Tl 6s": 18, "Gd 5d": 2, "Gd 4f": 1, "the rest": 2}, "shares_within_0.3_eV_of_the_conduction_band_bottom_percent": {"Gd 4f": 98, "I 5p": 1, "the rest": 1}, "shares_of_the_highest_filled_state_percent": {"I 5p": 79, "Tl 6s": 18, "Gd 5d": 2, "the rest": 1}, "shares_of_the_lowest_empty_state_percent": {"Gd 4f": 99, "the rest": 1}, "other_spins_edge_below_the_valence_band_top_eV": 0.03, "other_spins_edge_above_the_conduction_band_bottom_eV": 0.86, "top_and_bottom_have_opposite_spins": true}, "ground_state": {"method": "r²SCAN+rVV10", "program": "our DFT code", "energy_above_hull_meV_per_atom": 43, "magnetic_order": "ferromagnetic", "kind_of_order_is_decided_in_this_method": false}, "notes_on_the_results": {"notes": ["Part of Tl 6p lies far down, among the s bands, which pull its lower mark down to −11.3 eV, and can pull its centre too, which comes out at −3.27 eV, so neither is given as a value.", "Part of Gd 5d lies far down, among the s bands, which pull its lower mark down to −10.1 eV, and can pull its centre too, which comes out at −2.31 eV, so neither is given as a value.", "The highest energy at which K 3p holds most of the states is −12.61 eV, and the next band begins 0.95 eV above that.", "The remaining notes are on the crystal's structure and ground state.", "The magnetic order is undecided, since the lowest states are too close to rank with confidence. The spins lie 8.0 Å or more apart and hardly couple, so they would be paramagnetic at all but the lowest temperatures."]}, "run_times": {"this_property": ["Our DFT code, r²SCAN+rVV10 single point with density of states (10 atoms, 4×4×4 k-mesh, 8×8×8 k-mesh for the density of states, spin-polarised): 4.4 min on 16 vCPUs (Intel Xeon)."]}}